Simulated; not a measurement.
{"formula": "C12H12Cl2N2Zn", "space_group": "P2_1/m", "property": "refractive index and optical absorption", "method": {"name": "r²SCAN+rVV10 by independent particles, moved to HSE06's gap, without excitons, local fields, phonons or spin–orbit coupling", "program": "dft", "known_error": "In our tests on three crystals of molecules or rare-gas atoms the refractive index was 6 to 9% too high, partly because their relaxed cells are denser than the measured ones."}, "notes": ["Local fields, which are strong in a molecule or a molecular ion, would lower the index most along its bonds, and can halve the birefringence.", "The onsets rest on HSE06's gap, which is too narrow in such crystals, and leave out excitons, which lower a real edge and so take back much of that error, or reverse it. In our two tests, that gap lay 0.3 and 0.4 eV above the measured edge of absorption.", "Coordinates of k are in the reciprocal axes of the conventional cell.", "The remaining notes are on the crystal's structure and ground state.", "In a crystal of molecules, the gap in r²SCAN+rVV10 was typically 35 to 45% narrower than by G₀W₀ in our tests."], "structure": {"cell": {"a": 7.424, "b": 11.218, "c": 7.893, "beta": 108.59}, "sites": [["N", "4f", 0.2176, 0.1315, 0.4341], ["H", "4f", 0.0582, 0.0006, 0.7924], ["H", "4f", 0.0738, 0.6351, 0.2526], ["H", "4f", 0.1457, 0.5165, 0.1416], ["H", "4f", 0.2887, 0.6547, 0.5553], ["H", "4f", 0.4971, 0.5621, 0.8322], ["H", "4f", 0.5212, 0.1595, 0.8524], ["Zn", "2e", 0.1009, 0.25, 0.233], ["C", "4f", 0.0848, 0.5385, 0.2471], ["C", "4f", 0.2047, 0.0123, 0.421], ["C", "4f", 0.3031, 0.5589, 0.5652], ["C", "4f", 0.327, 0.1841, 0.5857], ["C", "4f", 0.4182, 0.5063, 0.721], ["C", "4f", 0.4317, 0.117, 0.732], ["Cl", "2e", 0.2575, 0.25, 0.0373], ["Cl", "2e", 0.7885, 0.25, 0.12]], "relaxed_in": "r²SCAN+rVV10", "starting_structure": "a measured one from the Crystallography Open Database"}, "values": {"refractive_index_at_long_wavelengths": 1.8, "electronic_permittivity": 3.24, "refractive_index_at_589_nm": 1.86, "refractive_index_at_589_nm_by_polarisation": {"at 20° from a": 1.6, "at 39° from c": 1.91, "along b": 2.06}, "birefringence_at_long_wavelengths": 0.369, "birefringence_at_589_nm": 0.46, "abbe_number": 15, "onset_of_direct_absorption_at_1_per_μm_eV": 3.77, "onset_above_band_gap_eV": 0.02, "onset_of_direct_absorption_at_10_per_μm_eV": 3.83, "direct_absorption_at_589_nm_per_μm": 0, "efficiency_of_an_ideal_solar_cell_0.5_μm_thick_by_direct_absorption_percent": 0.3}, "ground_state": {"method": "r²SCAN+rVV10", "program": "dft", "energy_above_hull_meV_per_atom": 150, "magnetic_order": "none"}, "notes_on_the_results": {"notes": ["Every transition is moved up by 0.70 eV, which makes the least direct gap 3.76 eV, as in HSE06. That is also its band gap, to within 0.02 eV.", "The transition across r²SCAN+rVV10's least direct gap, at the zone-boundary point k = (0.5, 0, −0.5), is forbidden or nearly so: its Kane energy 2|p|²/m is under 0.01 eV. The first transition at that point whose mean Kane energy is 1 eV or more lies 0.09 eV higher. But absorption is strong just above that gap, so the transition across the least direct gap doesn't describe the edge.", "Some polarisation reaches 1 per μm at 3.76 eV, and at 4.05 eV all of them do, a spread of 0.29 eV. The first polarisation lies along b and the last at 3° from c, 90° apart.", "Up to 11 eV, the mean ε₂, smoothed by 0.1 eV, has peaks of 4.2 at 4.0 eV, 2.1 at 5.2 eV, 3.4 at 6.4 eV and 1.7 at 7.9 eV.", "The remaining notes are on the crystal's structure and ground state.", "Its volume ends 6% smaller than in the measured structure from which it began. The calculation leaves out thermal and zero-point expansion."]}, "run_times": {"this_property": ["HSE06 single point with band energies (58 atoms, 12 k-points, bands at 8 k-points): 24 s on 32 vCPUs (AMD EPYC).", "r²SCAN+rVV10 single point with independent-particle optics (58 atoms, 32 k-points, 242 bands, k·p interpolation between the k-points): 59 s on 16 vCPUs (AMD EPYC).", "r²SCAN+rVV10 single point with independent-particle optics (58 atoms, 32 k-points, 1 k-point for the optics, 83 empty bands): 34 s on 16 vCPUs (AMD EPYC).", "Together these used 38 vCPU-minutes."]}}